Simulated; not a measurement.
{"series": "W adatoms on TiN(111), with different endings", "what_changes": "the surface's ending", "about": "These values are gathered from the members' own records, and the series may have further members that aren't given here. A pair of members is compared in the methods that have both. The methods disagree on it if two put it in opposite orders, each by more than any stated margin, and it's otherwise too close to tell if one is within that margin. Signs are counted likewise. A percentage is null where the mean size is within the margin. Agreement between methods doesn't show that they're right.", "quantities": [{"quantity": "adsorption energy, in eV", "methods_and_checks": ["Plane-wave PAW in the DFT code. Sites and paths were searched on a learned potential that was corrected to each member's first method, and were converged in every semilocal one, while any hybrid's values are single points. An adsorption energy is from the clean slab and the free atom, and is negative where the atom binds. Against 26 measured adsorption energies of metal atoms, nearly all on metals, r²SCAN+rVV10's median error is 26% (0.53 eV; always guessing the measured median gives 15%), and it binds too strongly in 21. That misses our mark of 10%."], "members": [{"member": "TiN(111), with a full layer of F in the places of the next N", "note": "Its own record lists a doubt, and the adatom is only metastable on the surface. A rearranged structure has an adsorption energy of -2.80 eV in r²SCAN+rVV10.", "r²SCAN+rVV10": -1.96, "rev-vdW-DF2": -2.569, "RPBE": -1.451}, {"member": "TiN(111), with a full layer of NH in the places of the next N", "note": "Its own record lists a doubt, and the adatom is only metastable on the surface. A rearranged structure has an adsorption energy of -6.96 eV in r²SCAN+rVV10. Its lowest site has opened a bond of the surface's caps.", "r²SCAN+rVV10": -5.71, "rev-vdW-DF2": -6.507, "RPBE": -5.339}, {"member": "TiN(111), with a full layer of O in the places of the next N", "r²SCAN+rVV10": -3.871, "rev-vdW-DF2": -4.766, "RPBE": -3.529}, {"member": "bare TiN(111), ending in Ti", "note": "Its own record lists a doubt.", "rev-vdW-DF2": -6.159, "r²SCAN+rVV10": -5.404, "RPBE": -5.095}], "agreement": {"margin": 0.02, "all methods": {"on_each_member's_sign": {"agree": 4, "disagree": 0}, "on_each_pair's_order": {"agree": 6, "disagree": 0}}, "rev-vdW-DF2 against r²SCAN+rVV10": {"on_each_member's_sign": {"agree": 4, "disagree": 0}, "on_each_pair's_order": {"agree": 6, "disagree": 0}, "mean_difference": -0.764, "mean_absolute_difference_as_percent_of_the_mean_size": 18.0, "mean_absolute_difference_in_changes_between_members_as_percent_of_their_mean_size": 7.0}, "RPBE against r²SCAN+rVV10": {"on_each_member's_sign": {"agree": 4, "disagree": 0}, "on_each_pair's_order": {"agree": 6, "disagree": 0}, "mean_difference": 0.383, "mean_absolute_difference_as_percent_of_the_mean_size": 9.0, "mean_absolute_difference_in_changes_between_members_as_percent_of_their_mean_size": 4.9}}}, {"quantity": "barrier for hopping, in the easiest direction, in eV", "methods_and_checks": ["Plane-wave PAW in the DFT code. Sites and paths were searched on a learned potential that was corrected to each member's first method, and were converged in every semilocal one, while any hybrid's values are single points. A barrier for hopping is the highest saddle on the lowest route that was found from the adatom's lowest site to a copy of it, less that site's energy. On flat faces, mostly of metals, r²SCAN+rVV10's barriers have a median error of 26% against 87 measurements, which misses our mark of 20%. Only 9 of them weren't on metals."], "members": [{"member": "TiN(111), with a full layer of O in the places of the next N", "r²SCAN+rVV10": 1.34, "rev-vdW-DF2": 1.424, "RPBE": 1.285}, {"member": "bare TiN(111), ending in Ti", "note": "Its own record lists a doubt.", "rev-vdW-DF2": 0.233, "RPBE": 0.223}], "agreement": {"margin": 0.02, "all methods": {"on_each_member's_sign": {"agree": 2, "disagree": 0}, "on_each_pair's_order": {"agree": 1, "disagree": 0}}, "RPBE against rev-vdW-DF2": {"on_each_member's_sign": {"agree": 2, "disagree": 0}, "on_each_pair's_order": {"agree": 1, "disagree": 0}, "mean_difference": -0.0745, "mean_absolute_difference_as_percent_of_the_mean_size": 9.0, "mean_absolute_difference_in_changes_between_members_as_percent_of_their_mean_size": 10.8}}}]}